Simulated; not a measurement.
{"formula": "Sr5Al2Si2N8", "space_group": "Pbcn", "property": "spin–orbit splittings at the band edges", "method": {"name": "r²SCAN with spin–orbit coupling", "program": "dft", "known_error": "In our tests on 11 semiconductors with no atom heavier than tellurium, r²SCAN's split-off energies were typically 5% under the measured ones (in Carrier and Wei, arXiv:cond-mat/0403409), while its gaps are usually too narrow, and its spin splittings have had only one test against measurement (Sakano et al., arXiv:1205.3005)."}, "notes": ["The bands, and so the gap, were made self-consistent with spin–orbit coupling, with no atom moved.", "The crystal has an inversion, which with time reversal keeps every level twofold, so no band's spins are split.", "The remaining notes are on the crystal's structure and ground state.", "The gap in r²SCAN is typically 20 to 30% too narrow, by our tests."], "structure": {"cell": {"a": 9.58, "b": 6.367, "c": 16.011}, "sites": [["Sr", "4c", 0, 0.1472, 0.25], ["Sr", "8d", 0.1448, 0.1295, 0.5773], ["Sr", "8d", 0.1948, 0.1702, 0.8985], ["Al", "8d", 0.1452, 0.4248, 0.7391], ["Si", "8d", 0.0058, 0.4081, 0.4304], ["N", "8d", 0.0127, 0.442, 0.8368], ["N", "8d", 0.0428, 0.1508, 0.4137], ["N", "8d", 0.134, 0.4839, 0.0038], ["N", "8d", 0.2339, 0.1606, 0.7364]], "relaxed_in": "r²SCAN", "starting_structure": "a guess, made by putting other elements into another crystal's structure, and relaxing or resizing it with learned potentials"}, "values": {"r²SCAN_gap_without_the_coupling_eV": 3.01, "r²SCAN_gap_with_the_coupling_eV": 3.01, "valence_top_at": "Γ", "conduction_bottom_at": "Γ", "valence_spin_splitting_meV": 0, "valence_spin_splitting_coefficient_α_eV_Å": 0, "conduction_spin_splitting_meV": 0, "conduction_spin_splitting_coefficient_α_eV_Å": 0}, "ground_state": {"method": "r²SCAN", "program": "dft", "energy_above_hull_meV_per_atom": 0, "magnetic_order": "none"}, "notes_on_the_results": {"notes": ["Without the coupling, neither edge is a threefold level that lies clear of the other bands, so no split-off energy is given."]}, "run_times": {"this_property": ["r²SCAN+SOC single point with band energies (68 atoms, 12 k-points, with a search for the band edges over many further k-points): 80 s on 16 vCPUs (AMD EPYC)."]}}